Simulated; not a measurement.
{"formula": "Ca8AuP5", "space_group": "I-4", "property": "refractive index and optical absorption", "method": {"name": "r²SCAN by independent particles, moved to HSE06's gap, without excitons, local fields, phonons or spin–orbit coupling", "program": "dft", "known_error": "In our tests on 54 crystals with direct gaps over 1.2 eV, it missed the refractive index measured below the gap by 3% on average, while Abbe numbers were about a quarter too high, and absorption near the edge was often only half the measured."}, "notes": ["If p, d or f levels of Au form a band edge, spin–orbit coupling mixes them, which can brighten a weak or forbidden transition, though not one that parity forbids.", "The onsets share the error of HSE06's gap. In our tests on 150 semiconductors to which it gave 1 to 4 eV, HSE06 missed the measured gap by 0.3 eV on average, and was up to about 1 eV too narrow in ionic ones.", "Coordinates of k are in the reciprocal axes of the conventional cell.", "The remaining notes are on the crystal's structure and ground state.", "The gap in r²SCAN is typically 20 to 30% too narrow, by our tests.", "With spin–orbit coupling a gap in r²SCAN is usually too narrow, so it needn't be nearer the real one than the gap without."], "caution": "Some of these results are doubtful; see the notes after them.", "values": {"refractive_index_at_long_wavelengths": 3.03, "electronic_permittivity": 9.18, "refractive_index_at_589_nm": 3.87, "refractive_index_at_589_nm_by_polarisation": {"across c": 3.85, "along c": 3.93}, "birefringence_at_long_wavelengths": 0.078, "birefringence_at_589_nm": 0.081, "abbe_number": null, "onset_of_direct_absorption_at_1_per_μm_eV": 1.86, "onset_above_band_gap_eV": 0.17, "onset_of_direct_absorption_at_10_per_μm_eV": 1.92, "direct_absorption_at_589_nm_per_μm": 13, "efficiency_of_an_ideal_solar_cell_0.5_μm_thick_by_direct_absorption_percent": 23.0}, "structure": {"cell": {"a": 8.809, "c": 8.7}, "sites": [["Ca", "8g", 0.0695, 0.1911, 0.3175], ["Ca", "8g", 0.0741, 0.3339, 0.9432], ["Au", "2a", 0, 0, 0], ["P", "2c", 0, 0.5, 0.25], ["P", "8g", 0.1355, 0.2524, 0.6304]], "relaxed_in": "r²SCAN", "starting_structure": "a guess, made by putting other elements into another crystal's structure, and relaxing or resizing it with learned potentials"}, "ground_state": {"method": "r²SCAN", "program": "dft", "energy_above_hull_meV_per_atom": 0, "magnetic_order": "none"}, "notes_on_the_results": {"notes": ["Every transition is moved up by 0.34 eV, which makes the least direct gap 1.86 eV, as in HSE06. The band gap in HSE06 is 1.69 eV, and without phonons nothing is absorbed between the two.", "The transition across r²SCAN's least direct gap, at a point near k = (0.5, 0, 0.22), is weak: its Kane energy 2|p|²/m is 0.07 eV, as a mean over polarisations (0.06 across c and 0.08 along c). The first transition at that point whose mean Kane energy is 1 eV or more lies 1.22 eV higher. But absorption is strong just above that gap, so the transition across the least direct gap doesn't describe the edge.", "Up to 9 eV, the mean ε₂, smoothed by 0.1 eV, has peaks of 12 at 2.6 eV, 12 at 3.4 eV and 7.8 at 6.0 eV.", "Light of 589 nm lies above the direct gap, so the index there is the real part of a complex one, which we haven't tested and which can change fast with the wavelength. The mean index doesn't rise from 656 nm to 486, where it is 4.15 and 3.98, so it has no Abbe number.", "Sunlight (AM1.5G) offers 22.9 mA/cm² above the band gap of 1.69 eV, of which a film 500 nm thick on a mirror, with no reflection at its front, absorbs 18.1 by direct transitions. With only the radiative loss of a perfect absorber with that gap, a film's efficiency would be 23.0%.", "Spin–orbit coupling, which is left out, narrows the least direct gap by 0.25 eV, and may move the onsets by as much."]}, "run_times": {"this_property": ["HSE06 single point with band energies (14 atoms, 45 k-points, bands at 7 k-points): 31 s on 16 vCPUs (AMD EPYC).", "r²SCAN single point with independent-particle optics (14 atoms, 4×4×4 k-mesh, 165 bands, k·p interpolation between the k-points): 74 s on 4 vCPUs (AMD EPYC).", "r²SCAN single point with independent-particle optics (14 atoms, 4×4×4 k-mesh, 1 k-point for the optics, 65 empty bands): 29 s on 4 vCPUs (AMD EPYC).", "Together these used 15 vCPU-minutes."]}}